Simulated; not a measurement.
{"series": "Capture at the levels of As_Ga–Cu_Ga in zinc-blende GaAs", "what_changes": "the charge", "about": "These values are gathered from the members' own records, and the series may have further members that aren't given here. A pair of members is compared in the methods that have both. The methods disagree on it if two put it in opposite orders, each by more than any stated margin, and it's otherwise too close to tell if one is within that margin. Signs are counted likewise. A percentage is null where the mean size is within the margin. Agreement between methods doesn't show that they're right.", "quantities": [{"quantity": "the level above the valence band, in eV", "methods_and_checks": ["DFT, in supercells of 120 to 224 sites, with the screened hybrid HSE06, r²SCAN with 1/ε∞ of exact exchange (DD-r²SCAN), the middle-range hybrid HISS and plain r²SCAN. Each has its own band edges and its own curves, along the line between the two charges' minima. A small v is a vacancy. HSE06's levels passed their lab check, missing 55 measured ones, mostly in Si, Ge and GaN, by 0.13 eV on average (10% of the gap), while HISS's and r²SCAN's failed it. HSE06's differences within a host missed by 0.14 eV, nearly their own mean size, its only three in oxides were about 0.4 eV too shallow, and no gate oxide or silicon nitride was checked."], "members": [{"member": "(+1/0)", "HISS": 0.13, "r²SCAN": 0.03}, {"member": "(0/-1)", "HSE06": 1.03, "DD-r²SCAN": 0.96, "HISS": 1.23, "r²SCAN": 0.75}]}, {"quantity": "the mean of the two charges' relaxation energies, in eV", "methods_and_checks": ["DFT, in supercells of 120 to 224 sites, with the screened hybrid HSE06, r²SCAN with 1/ε∞ of exact exchange (DD-r²SCAN), the middle-range hybrid HISS and plain r²SCAN. Each has its own band edges and its own curves, along the line between the two charges' minima. A small v is a vacancy. These missed their lab check: 20 in HSE06, mostly in GaN, were too large by 0.17 eV on average (53% of their mean), as an offset and not a factor, though changes within a host were good to 28%."], "members": [{"member": "(+1/0)"}, {"member": "(0/-1)"}]}, {"quantity": "the classical barrier to capturing an electron, in eV, where the level is in the gap and the curves give one under 2.5", "methods_and_checks": ["DFT, in supercells of 120 to 224 sites, with the screened hybrid HSE06, r²SCAN with 1/ε∞ of exact exchange (DD-r²SCAN), the middle-range hybrid HISS and plain r²SCAN. Each has its own band edges and its own curves, along the line between the two charges' minima. A small v is a vacancy. These missed their lab check: half of 16 in HSE06 were 0.12 to 2.3 eV where the measured activation energy is under 0.09, so a high one doesn't show that the real capture is slow."], "members": [{"member": "(+1/0)", "note": "HSE06's is over 2.5. r²SCAN's rests on an extended curve."}, {"member": "(0/-1)", "r²SCAN": 0.01}]}, {"quantity": "the classical barrier to capturing a hole, in eV, where the level is in the gap and the curves give one under 2.5", "methods_and_checks": ["DFT, in supercells of 120 to 224 sites, with the screened hybrid HSE06, r²SCAN with 1/ε∞ of exact exchange (DD-r²SCAN), the middle-range hybrid HISS and plain r²SCAN. Each has its own band edges and its own curves, along the line between the two charges' minima. A small v is a vacancy. These missed their lab check: half of 16 in HSE06 were 0.12 to 2.3 eV where the measured activation energy is under 0.09, so a high one doesn't show that the real capture is slow."], "members": [{"member": "(+1/0)", "note": "DD-r²SCAN's and HISS's rest on an extended curve.", "HSE06": 0.0, "DD-r²SCAN": 0.02, "HISS": 0.0, "r²SCAN": 0.0}, {"member": "(0/-1)", "note": "HSE06's, DD-r²SCAN's, HISS's and r²SCAN's rest on an extended curve."}]}]}